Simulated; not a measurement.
{"formula": "SrRhAs", "space_group": "I4_1md", "property": "orbital make-up of the electronic states", "method": {"name": "r²SCAN, with Löwdin's projections of the states", "program": "our DFT code", "known_error": "In our tests on 61 crystals, our DFT code and VASP agreed within 0.05 eV on a centre and 1 point on a share nine times in ten, but another choice of orbitals often changes a share by 10 to 60% of itself, and typically moves a centre by 0.1 eV, or by 0.3 for an early metal's d and 0.7 for a metal's p."}, "notes": ["Our DFT code projects the states on free atoms' orbitals, made orthogonal by Löwdin's method, and our own script averages over energy, so counts and shares are approximate.", "A shell's centre is the mean energy of the middle 80% of its filled states, over all its element's atoms, and its marks are the means around their 10% and 90% points. Its count includes its share of the bonds, so a formally empty shell has one too.", "Energies are from the Fermi level, and states are counted down to −12 eV, or −17 for As 4s and As 4p. A shell may have gaps between its marks, so its centre is a mean and needn't be a level. Weight in a distant band can pull a mark far out, and the centre too.", "Densities of states are of both spins, and are converged to about 5%, except beside narrow peaks and in dips. Those at the Fermi level are averaged over about 0.1 eV, so beside a steep edge they take in its tail.", "The rest of the states lies in shells that aren't named, such as most elements' outer s, or in no orbital, as between the atoms. Most metals' empty p shells aren't projected on, so their neighbours' counts and shares take in part of that weight.", "The empty d shell of Sr is projected on for the shares, and not for the counts.", "The d shell of Sr is wide enough to take in part of the neighbours' states, so its weight at the Fermi level can be too high."], "caution": "The crystal's structure or ground state is in some doubt; see the notes after the results.", "structure": {"cell": {"a": 4.392, "c": 14.107}, "sites": [["Sr", "4a", 0, 0, 0], ["Rh", "4a", 0, 0, 0.4119], ["As", "4a", 0, 0, 0.5825]], "relaxed_in": "r²SCAN", "starting_structure": "a calculated one from the Alexandria database"}, "values": {"filled_shells": {"Rh 4d": {"electrons_per_atom": 8.6, "centre_eV": -2.19, "lower_mark_eV": -4.2, "upper_mark_eV": -0.8}, "As 4s": {"electrons_per_atom": 1.7, "centre_eV": -11.24, "lower_mark_eV": -11.6, "upper_mark_eV": -8.5}, "As 4p": {"electrons_per_atom": 4.0, "centre_eV": -3.31, "lower_mark_eV": -4.7, "upper_mark_eV": -0.7}}, "states_at_the_fermi_level_per_eV_per_atom": 0.56, "mean_states_per_eV_per_atom_in_ranges_from_the_fermi_level": {"−1.5 to 0 eV": 0.81, "−0.3 to 0 eV": 0.38, "0 to 0.3 eV": 0.51, "0 to 1.5 eV": 0.44}, "shares_at_the_fermi_level_percent": {"Rh 4d": 49, "As 4p": 29, "Sr 4d": 15, "As 4s": 1, "the rest": 5}, "states_at_the_fermi_level_per_eV_per_atom_of_its_element": {"Sr 4d": 0.26, "Rh 4d": 0.83, "As 4s": 0.023, "As 4p": 0.49}}, "ground_state": {"method": "r²SCAN", "program": "our DFT code", "energy_above_hull_meV_per_atom": 45, "magnetic_order": "none"}, "notes_on_the_results": {"notes": ["Within 1.5 eV of the Fermi level the density of states, per eV and atom and averaged over about 0.1 eV, is highest (1.25) at the lower end of that range. Within 1.5 eV of the Fermi level it is lowest (0.31) at −0.20 eV.", "The remaining notes are on the crystal's structure and ground state.", "The crystal lies 45 meV per atom above another structure of this formula, one from OQMD in space group P2_13."]}, "run_times": {"this_property": ["Our DFT code, r²SCAN single point with density of states, 2 runs (6 atoms, 9×9×9 k-mesh, 16×16×16 k-mesh for the density of states): 34 to 39 s each on 16 vCPUs (Intel Xeon).", "Of these, the runs added for the analysis of the shells (methods run: r²SCAN) used 9.1 vCPU-minutes.", "Of these, the runs added for the analysis of the Fermi level (methods run: r²SCAN) used 10 vCPU-minutes.", "A calculation may also rest on runs that weren't added for it."]}}